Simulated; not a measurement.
{"formula": "Fe(N2H4)(PO4)", "space_group": "Pccn", "property": "magnetic ordering temperature, exchange couplings and magnons", "method": {"name": "r²SCAN fit to collinear orders' energies, with a classical Monte Carlo", "program": "The DFT code and UppASD 6.0.2", "known_error": "On insulators in our tests, it came within a quarter of the measured ordering temperature for 8 of 17, and was mostly too high."}, "notes": ["The couplings are from the energies of collinear orders, with the relaxed crystal held. 19 runs were made, in cells of up to 96 atoms. The k-meshes have 12 to 24 points.", "The magnons are from linear spin-wave theory without anisotropy.", "The Curie–Weiss temperature is much rougher than an ordering temperature, and can have the wrong sign where couplings compete.", "A coupling's neighbours are the number of such pairs that an atom of its first site has, on average.", "With the same couplings, quantum spins S would have mean-field and Curie–Weiss temperatures (S + 1)/S times as large as these classical ones.", "For Cr, Mn, Fe and Ni, r²SCAN's couplings are about 1.2 to 2.2 times too strong (judging by Alaei et al., arXiv:2504.15764). Classical spins order too low, which partly hides that in the temperature.", "The remaining notes are on the crystal's structure and ground state.", "r²SCAN can choose the wrong magnetic order, or give one to a crystal that really has none."], "caution": "The crystal's structure or ground state is in some doubt; see the notes after the results.", "structure": {"cell": {"a": 6.34, "b": 7.704, "c": 8.661}, "sites": [["Fe", "4a", 0, 0, 0], ["P", "4c", 0.25, 0.25, 0.2411], ["O", "8e", 0.0598, 0.1997, 0.1396], ["O", "8e", 0.1894, 0.0928, 0.8405], ["N", "8e", 0.2336, 0.6572, 0.0787], ["H", "8e", 0.1135, 0.6368, 0.0021], ["H", "8e", 0.1805, 0.6219, 0.1857]], "relaxed_in": "r²SCAN", "starting_structure": "a measured one from the Crystallography Open Database"}, "values": {"neel_temperature_K": 71, "mean_field_temperature_K": 115, "curie_weiss_temperature_K": -168, "model_keeps_the_order": true, "magnon_bandwidth_meV": 14, "fastest_magnon_speed_km_per_s": 8.5, "slowest_magnon_speed_km_per_s": 3.6, "mean_spins_with_what_they_induce_μB": {"Fe": 5.0}, "chief_couplings": [{"pair": "Fe–Fe", "distance_Å": 4.99, "neighbours": 2, "spins": "opposed", "J_meV": -10.5}, {"pair": "Fe–Fe", "distance_Å": 4.99, "neighbours": 2, "spins": "opposed", "J_meV": -1.8}, {"pair": "Fe–Fe", "distance_Å": 5.37, "neighbours": 4, "spins": "parallel", "J_meV": -1.7}, {"pair": "Fe–Fe", "distance_Å": 5.8, "neighbours": 4, "spins": "opposed", "J_meV": -2.9}, {"pair": "Fe–Fe", "distance_Å": 8.59, "neighbours": 4, "spins": "opposed", "J_meV": -0.08}, {"pair": "Fe–Fe", "distance_Å": 9.39, "neighbours": 4, "spins": "parallel", "J_meV": -0.06}]}, "ground_state": {"method": "r²SCAN", "program": "dft", "energy_above_hull_meV_per_atom": 92, "magnetic_order": "antiferromagnetic"}, "notes_on_the_results": {"notes": ["They are fitted to E = −Σ J e·e over pairs of unit vectors, so a positive J favours parallel spins. There are 9 couplings, out to 9.4 Å, which take in those of longer bonds. Of the couplings, 3 are too small to tell from none, and taken as none. The fit has no separate term for 2 bonds within that reach, the shortest at 8.59 Å, so their couplings are either missing or taken in by others. The fit misses the energies by 0.13 meV per spin, where those energies span 37 meV per spin.", "All of one atom's couplings add up to: Fe +29.6 meV. In such a sum each counts as positive where it favours this order. In the model, parallel spins lie 37 meV per spin above this order, with the structure held.", "In the model this order is stable against every small turn, so no spiral, canting or other order lies lower.", "The remaining notes are on the crystal's structure and ground state.", "Without a U, the gap in r²SCAN of a compound with moments on an open d shell can be several times too narrow."]}, "run_times": {"this_property": ["r²SCAN single point, 19 runs (spin-polarised): from 10 s (48 atoms, 24 k-points) to 26 s (96 atoms, 12 k-points) on 16 vCPUs (AMD EPYC), summing to 6.4 min.", "UppASD, classical Heisenberg Monte Carlo temperature scan with the model's ground state and spin waves (4 spins and 40 couplings per cell, supercells of some thousands of spins): 19 s on 16 vCPUs (AMD EPYC).", "Together these used 1.8 vCPU-hours."]}}